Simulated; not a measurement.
{"formula": "BaErCuS3", "space_group": "Cmcm", "property": "large polarons", "method": {"name": "r²SCAN, by Fröhlich's model and Feynman's solution of it, from the band masses, the Born charges and the vibrations at Γ", "program": "our DFT code", "known_error": "In our tests on six simple semiconductors and halides, the electrons' coupling lay within 20% of the value that follows from measurements in five (listed by Devreese, arXiv:cond-mat/0004497) and was half of it in CuCl (whose measured phonon we took from memory), and holes, edges of d or f bands and compounds of Pb, Bi or Po weren't tested; none of those tests used our PAW files with 4f in the core."}, "notes": ["With 4f held in the core, the band edges are those of the other electrons, and the real crystal may have a 4f level between them.", "Masses are in electron masses, at the polar phonons' energy from each band edge, and α is the Fröhlich coupling. The model leaves out short-range forces, which can trap a carrier whatever its α.", "Here k is in the reciprocal vectors of the cell that is given.", "The remaining notes are on the crystal's structure and ground state.", "Er is calculated as trivalent, with its 4f electrons held in the core, so their moment and levels are left out. Its PAW file is pslibrary's, regenerated with an added f projector that was set by agreement with VASP.", "r²SCAN puts Cu's and Ag's filled d levels too high, so such a compound's gap is typically 0.6 to 1.1 eV too narrow, and can close."], "caution": "Some of these results are doubtful; see the notes after them.", "structure": {"cell": {"a": 3.984, "b": 13.522, "c": 10.139}, "sites": [["Ba", "4c", 0, 0.256, 0.25], ["Er", "4a", 0, 0, 0], ["Cu", "4c", 0, 0.5322, 0.25], ["S", "4c", 0, 0.9351, 0.25], ["S", "8f", 0, 0.3696, 0.562]], "relaxed_in": "r²SCAN", "starting_structure": "a calculated one from the Materials Project"}, "values": {"electron_frohlich_coupling": 1.6, "electron_polaron_binding_meV": 49, "electron_polaron_mass_m_e": 0.79, "hole_frohlich_coupling": 1.95, "hole_polaron_binding_meV": 60, "hole_polaron_mass_m_e": 1.2, "mean_longitudinal_polar_phonon_meV": 30}, "ground_state": {"method": "r²SCAN", "program": "our DFT code", "energy_above_hull_meV_per_atom": 0, "magnetic_order_without_4f_moments": "none"}, "notes_on_the_results": {"notes": ["ε∞ is 6.06 and ε₀ is 14.2, and 1/ε∞ − 1/ε₀, as a mean over directions, is 0.0947. The longitudinal polar modes that screen most lie between 16 and 38 meV.", "Electrons, at the zone-boundary point k = (0, 1, 0): the conductivity mass is 0.57, and α uses ⟨√m⟩² = 0.61. Summed over the polar modes, α is 1.60, and with a mean phonon of 30 meV the length √(ħ/2mω) is 14.4 Å. The polaron is bound by 49.4 meV, and its mass is 0.79.", "Holes, at Γ: the conductivity mass is 0.76, and α uses ⟨√m⟩² = 0.89. Summed over the polar modes, α is 1.95, and with a mean phonon of 30 meV the length √(ħ/2mω) is 11.9 Å. The polaron is bound by 60.1 meV, and its mass is 1.2. With the band's anisotropy, the coupling is taken to add to the polaron's mass as α = 2.35 would in a round band. By direction and band, the masses run from about 0.35 to 1.8 or more, so one mass stands for them only roughly.", "With so narrow a calculated gap, ε∞ and a light band's mass can be far off, and the polarons' values with them.", "The remaining notes are on the crystal's structure and ground state.", "Learned potentials relaxed some other structures of this formula and put them higher, and DFT didn't calculate them, so one may still be lower."]}, "run_times": {"this_property": ["Our DFT code, r²SCAN DFPT Γ-point phonons, permittivity and Born charges with their ground state (12 atoms, 81 k-points, 160-point k-mesh for the field's response in a reduced basis, 336-point k-mesh for the sum of the electric susceptibility): 7.0 min on 16 vCPUs (AMD EPYC).", "Our DFT code, r²SCAN single point with band energies, 3 runs (12 atoms, 48 k-points): from 14 s (bands at 7 k-points) to 27 s (bands at 56 k-points) on 4 vCPUs (AMD EPYC), summing to 68 s.", "Together these used 1.9 vCPU-hours."]}}